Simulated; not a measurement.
{"formula": "LaIrGe", "space_group": "Pnma", "property": "Mössbauer parameters", "of": {"nucleus": "193Ir"}, "method": {"name": "r²SCAN", "program": "dft", "known_error": "These runs use's own PAW data, which differ from the ground state's."}, "notes": ["Spin–orbit coupling is left out, which can move the gradients at and beside Ir. In our tests it moved some heavy elements' by next to nothing, and Bi's in Bi₂Se₃ by over half."], "caution": "The crystal's structure or ground state is in some doubt; see the notes after the results.", "structure": {"cell": {"a": 7.363, "b": 4.55, "c": 7.445}, "sites": [["La", "4c", 0.0245, 0.25, 0.1905], ["Ir", "4c", 0.3045, 0.25, 0.9051], ["Ge", "4c", 0.1702, 0.25, 0.5835]], "relaxed_in": "r²SCAN", "starting_structure": "a calculated one from the Alexandria database"}, "values": {"sites": {"Ir": {"isomer_shift_mm_per_s": 0.57, "quadrupole_splitting_mm_per_s": 4.08, "Vzz_1e21_V_per_m2": 26.4, "asymmetry": 0.08, "Vzz_axis": "at 88° to its shortest bond (to Ge)"}}}, "ground_state": {"method": "r²SCAN", "program": "dft", "energy_above_hull_meV_per_atom": 56, "magnetic_order": "none"}, "notes_on_the_results": {"notes": ["The parameters are for atoms at rest. Velocities are for the γ ray of 73 keV. The splitting has the sign of eQVzz, for the ground level's tabulated quadrupole moment Q of +751 mb (Stone, IAEA, INDC(NDS)-0833, 2021).", "By Löwdin's projections in the DFT code, Ir's d orbitals hold 8.06 electrons, and dxy + dx²−y² − (dxz + dyz)/2 − dz² is 0.00, with z along the axis of Vzz. These counts move charge from anions to cations, so they compare only between sites with like neighbours, and to about 0.03 electron. A positive imbalance makes Vzz more positive, but uneven p orbitals, which aren't counted, often outweigh it.", "The isomer shift is against Ir metal, from the density at the nucleus by a straight line that is fitted to the measured shifts of 7 sites. So few sites make the known error itself unsure, and five of them are complex ions, which we calculated in salts of our own choice.", "The remaining notes are on the crystal's structure and ground state.", "The crystal lies 56 meV per atom above another structure of this formula, one built by analogy with a form of LaIrSi, in space group P2_13.", "Another structure of this formula, one from the Materials Project in space group I4_1md, lies 50 meV per atom below the crystal."]}, "run_times": {"this_property": ["r²SCAN single point with electric field gradients (12 atoms, 720 k-points): 98 s on 4 vCPUs (Intel Xeon).", "r²SCAN single point with electric field gradients on a coarser k-mesh as a check (12 atoms, 350 k-points): 54 s on 4 vCPUs (Intel Xeon).", "r²SCAN single point (12 atoms, 350 k-points): 55 s on 4 vCPUs (Intel Xeon).", "Together these used 14 vCPU-minutes."]}}